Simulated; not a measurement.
{"formula": "Sr3BiP", "space_group": "Pm-3m", "property": "band gap", "method": {"name": "HSE06, without phonons or spin–orbit coupling, but for the values that name the coupling", "program": "dft", "known_error": "In our tests on 27 semiconductors to which it gave under 1 eV, HSE06 missed the measured gap by 0.2 eV on average."}, "notes": ["The change that spin–orbit coupling makes to the gap is from HSE06 made self-consistent with it.", "In our tests on 16 gaps under 4 eV, HSE06 with the coupling was 0.2 eV narrower than measured on average, and it can be 1 eV narrower in an ionic crystal."], "caution": "Some of these results are doubtful; see the notes after them.", "values": {"band_gap_eV": 0.39, "gap_type": "direct", "valence_top_at": "Γ", "conduction_bottom_at": "Γ", "least_direct_gap_eV": 0.39, "band_gap_with_spin_orbit_eV": 0.0}, "structure": {"cell": {"a": 5.73}, "sites": [["Sr", "3c", 0, 0.5, 0.5], ["Bi", "1a", 0, 0, 0], ["P", "1b", 0.5, 0.5, 0.5]], "relaxed_in": "r²SCAN+rVV10", "starting_structure": "a calculated one from the Materials Project"}, "ground_state": {"method": "r²SCAN+rVV10", "program": "dft", "energy_above_hull_meV_per_atom": 116, "band_gap_eV": 0.39, "band_gap_with_spin_orbit_eV": 0.0, "magnetic_order": "none"}, "notes_on_the_results": {"notes": ["With the coupling, any gap is under 0.05 eV.", "The remaining notes are on the crystal's structure and ground state.", "The crystal lies 116 meV per atom above another structure of this formula, one built by analogy with a form of Ca₃BiP, in space group Pnma."]}, "run_times": {"this_property": ["HSE06 single point (5 atoms, 5×5×5 k-mesh): 7 s on 16 vCPUs (AMD EPYC).", "HSE06+SOC single point (5 atoms, 5×5×5 k-mesh): 52 s on 16 vCPUs (AMD EPYC).", "Together these used 16 vCPU-minutes."]}}